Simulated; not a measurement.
{"formula": "ZnTe", "crystal": "ZnTe", "space_group": "F-43m", "property": "how much a point defect lowers the lattice thermal conductivity", "of": {"defect": "H on Te's site", "site": "4c (0.25, 0.25, 0.25)", "charge": 1, "unpaired_electrons": 0, "guest's_distance_from_that_site_in_r²SCAN_Å": 1.08, "masses_amu": {"H": 1.0, "Te": 127.6}, "1e20_per_cm3_as_percent_of_the_atoms": 0.29}, "series": ["Defects on Te's site in ZnTe, at a charge of +1, as scatterers of heat", "H on Te's site in ZnTe, at each charge, as a scatterer of heat", "H on Te's site in different crystals, at a charge of +1, as a scatterer of heat"], "method": {"programs": "VASP 6.6.1 for the forces, phono3py 4.13 for three-phonon scattering and the Boltzmann equation, FourPhonon 1.3 for four-phonon scattering, and our own scripts for the sum over the three lowest branches, isotope scattering (by Tamura's formula), relaxations, force constants and T-matrix", "steps": ["The defect's spin and starting structure were taken from a separate search of ours in VASP, among several structures. By that search's energies in r²SCAN+rVV10, set against HSE06's band edges, this is its stable charge for Fermi levels from 0 to 1.3 eV above the valence-band top, in a gap of 2.32 eV.", "It was relaxed in r²SCAN in supercells of 64 and 216 sites, and from r²SCAN's structure in HSE06 and in PBEsol in 64, each at that method's own lattice constants, in a uniform background charge. Since one k-point can distort a defect in the small supercell, r²SCAN relaxed it there with 4 symmetric ones, and the force that one alone then leaves was taken out of the other two methods' relaxations. Its distances and stretching constants are given for the large supercell in r²SCAN, and for the small one in the other two.", "In each of those, force constants were calculated for the guest and its first neighbours, and for any far-moved or spin-bearing atoms and their neighbours, by moves of ±0.02 Å, with symmetry used for equivalent atoms. In r²SCAN's small supercell that was done for the nearest 19 atoms, out to about the second neighbours, and every method takes the outer ones' part from there. HSE06 and PBEsol take the change from the small supercell to the large one from r²SCAN. Further out, to about 12 Å, the change in the force constants comes from the defect's strain and the pure crystal's third-order constants.", "Each phonon's rate of scattering is the T-matrix's, which holds to all orders for one defect in an endless crystal (after Mingo and others, 2010). It's averaged over the defect's orientations, multiplied by the concentration, and added to the phonon's other rates. A rate that is given for a frequency is a weighted mean over the phonons within about 12% of it, each scaled to it as the fourth power (or within about 20% and as the square, for the pure crystal's). So near a sharp resonance it can be far from the rate at that very frequency. Mass and bonds interfere, so their separate parts don't add up to the whole. A resonance here is a frequency at which one scattering channel's phase shift rises through an odd multiple of π/2, where that channel scatters as strongly as it can. It may be sharp or very broad, and is counted only if the shift goes on by at least 0.1π before it falls back. The shifts are found with the crystal's spectrum smoothed over about 0.2% of its highest frequency, so a resonance that needs a sharper feature of that spectrum, such as a flat band's edge, isn't counted. In 200 tests on coarser grids of frequencies and wavevectors, 96% gave the same result within 3%. In the others the lowest resonance moved by up to 60%, or was found on only one grid.", "The pure crystal was relaxed in each method, at 0 K and with no thermal expansion. HSE06's was relaxed in r²SCAN with the hybrid's change in the forces and stress added, as found in a supercell of 64 atoms.", "Its harmonic force constants come from moving each atom by ±0.02 Å, in r²SCAN in a supercell of 216 atoms. HSE06's and PBEsol's are those, plus the method's own difference from r²SCAN in 64 atoms. Each supercell has one k-point, away from Γ, and a cutoff of 420 eV. The dipoles' long-range part has VASP's Born charges in PBEsol, and the electronic permittivity in r²SCAN from our DFT code. It's multiplied by 1.06 in HSE06 and 0.84 in PBEsol, as fitted to their distant force constants.", "Its third- and fourth-order constants were fitted to the forces in small, randomly shaken supercells, in r²SCAN and in PBEsol. HSE06 has no fit of its own. It takes r²SCAN's, with the third order multiplied by 0.99, the ratio of the two methods' cubic forces in one shaken supercell.", "The conductivity is the lattice's alone, with three-phonon, four-phonon and natural isotope scattering, and is a mean over directions unless one is named. Relaxation times were summed over a mesh of 29,791 wavevectors, except in the three lowest branches, which our own script summed over 6,000 distinct ones that crowd towards Γ. There the three- and four-phonon rates are interpolated, with the three-phonon ones near Γ calculated on meshes two and four times as fine. For longer waves than were calculated, both are taken to fall as the square of the frequency. What the full solution of the Boltzmann equation adds to the relaxation times' result was taken from a mesh of 9,261 wavevectors, and the tunnelling between branches was added."], "known_error": "This method missed our pass mark against measurements at 300 K. For 11 impurities that give few free carriers, r²SCAN's added thermal resistivity is typically off by a factor of 1.6, either way, where the mark was 1.5. The worst three are off by 2.5 to 3, and the conductivity itself typically by 22%. Of 21 pairs of their samples that differ clearly, 15 are in the right order. A twelfth impurity gave no result. It's much worse for dopants that give free carriers. For five in Si, 3C-SiC and GaN, the measured added resistivity is typically four times r²SCAN's, and can be far more, probably because the carriers' own scattering is left out. So these values aren't those of a crystal with that many free carriers. The change in the force constants is cut off beyond the nearest atoms, in every method alike. Against r²SCAN's own forces for a frozen sound wave, on ten dopants, that put the bonds' part of the scattering off by about 10% in the middle of the acoustic band, and by a typical factor of 1.5 (2.7 at worst) at the lowest frequencies tested, either way. Against published calculations of 12 defects, r²SCAN's added resistivity is within 40% for nine. For three shallow dopants it's about two to four times smaller than theirs, which we haven't explained."}, "results": {"r²SCAN": {"mean_conductivity_at_300_K_without_free_carriers_W_per_m_K": {"pure": 18.3, "1e17 per cm³": 18.2, "1e18 per cm³": 17.8, "1e19 per cm³": 14.9, "1e20 per cm³": 7.37, "1e21 per cm³": 2.54}, "defects_per_cm3_that_lower_it_by": {"a tenth": 4.7e+18, "half": 5.9e+19}, "with_1e20_defects_per_cm3": {"fall_at_300_K_percent": 60, "added_thermal_resistivity_at_300_K_m_K_per_kW": 81, "conductivity_at_300_K_with_part_of_the_scattering_W_per_m_K": {"the change of mass alone": 14.6, "the change of the bonds alone": 6.79}, "other_conductivities_W_per_m_K": {"at 200 K": {"pure": 29.7, "with_defects": 9.47}, "at 400 K": {"pure": 12.8, "with_defects": 6.09}, "at 600 K": {"pure": 7.64, "with_defects": 4.51}, "with boundaries that limit free paths to 20 nm, at 300 K": {"pure": 3.06, "with_defects": 2.06}, "with boundaries that limit free paths to 100 nm, at 300 K": {"pure": 6.65, "with_defects": 3.42}, "with boundaries that limit free paths to 1000 nm, at 300 K": {"pure": 13.0, "with_defects": 5.41}}, "below_which_half_of_the_heat_is_carried_by_relaxation_times_at_300_K": {"frequency_THz": {"pure": 1.0}, "free_path_nm": {"pure": 380}}, "mean_scattering_rates_of_phonons_at_300_K_per_ns": {"0.5 THz": {"by_the_defects": 0.71, "by_their_mass_alone": 0.08, "by_their_bonds_alone": 0.7, "in_the_pure_crystal": 3.7}, "1 THz": {"by_the_defects": 23, "by_their_mass_alone": 1.3, "by_their_bonds_alone": 53, "in_the_pure_crystal": 6.8}, "1.5 THz": {"by_the_defects": 78, "by_their_mass_alone": 9.2, "by_their_bonds_alone": 79, "in_the_pure_crystal": 49}, "2 THz": {"by_the_defects": 85, "by_their_mass_alone": 36, "by_their_bonds_alone": 83, "in_the_pure_crystal": 67}}}, "lowest_resonance": {"frequency_THz": 2.5}, "the_guest's_neighbours": [{"to": "2 Zn", "distance_Å": 1.78, "stretching_constant_eV_per_Å2": 1.6}, {"to": "2 Zn", "distance_Å": 4.0, "stretching_constant_eV_per_Å2": -0.1}], "Te's_neighbours_in_the_pure_crystal": [{"to": "4 Zn", "distance_Å": 2.65, "stretching_constant_eV_per_Å2": 3.4}], "principal_stiffnesses_against_moving_that_atom_alone_eV_per_Å2": {"H": [1.4, 2.0, 4.5], "Te in the pure crystal": [7.6, 7.6, 7.6]}}, "HSE06": {"mean_conductivity_at_300_K_without_free_carriers_W_per_m_K": {"pure": 17.5, "1e17 per cm³": 17.4, "1e18 per cm³": 17.1, "1e19 per cm³": 14.3, "1e20 per cm³": 7.09, "1e21 per cm³": 2.41}, "defects_per_cm3_that_lower_it_by": {"a tenth": 4.7e+18, "half": 6e+19}, "with_1e20_defects_per_cm3": {"fall_at_300_K_percent": 59, "added_thermal_resistivity_at_300_K_m_K_per_kW": 84, "conductivity_at_300_K_with_part_of_the_scattering_W_per_m_K": {"the change of mass alone": 14.0, "the change of the bonds alone": 6.5}, "other_conductivities_W_per_m_K": {"at 200 K": {"pure": 28.4, "with_defects": 9.08}, "at 400 K": {"pure": 12.2, "with_defects": 5.85}, "at 600 K": {"pure": 7.27, "with_defects": 4.31}, "with boundaries that limit free paths to 20 nm, at 300 K": {"pure": 2.95, "with_defects": 1.99}, "with boundaries that limit free paths to 100 nm, at 300 K": {"pure": 6.41, "with_defects": 3.32}, "with boundaries that limit free paths to 1000 nm, at 300 K": {"pure": 12.5, "with_defects": 5.26}}, "below_which_half_of_the_heat_is_carried_by_relaxation_times_at_300_K": {"frequency_THz": {"pure": 1.0}, "free_path_nm": {"pure": 390}}, "mean_scattering_rates_of_phonons_at_300_K_per_ns": {"0.5 THz": {"by_the_defects": 0.75, "by_their_mass_alone": 0.083, "by_their_bonds_alone": 0.75, "in_the_pure_crystal": 3.7}, "1 THz": {"by_the_defects": 23, "by_their_mass_alone": 1.4, "by_their_bonds_alone": 57, "in_the_pure_crystal": 6.9}, "1.5 THz": {"by_the_defects": 80, "by_their_mass_alone": 9.3, "by_their_bonds_alone": 79, "in_the_pure_crystal": 51}, "2 THz": {"by_the_defects": 84, "by_their_mass_alone": 36, "by_their_bonds_alone": 81, "in_the_pure_crystal": 69}}}, "lowest_resonance": {"frequency_THz": 2.5}, "the_guest's_neighbours": [{"to": "2 Zn", "distance_Å": 1.8, "stretching_constant_eV_per_Å2": 1.5}, {"to": "2 Zn", "distance_Å": 4.03, "stretching_constant_eV_per_Å2": -0.1}], "Te's_neighbours_in_the_pure_crystal": [{"to": "4 Zn", "distance_Å": 2.66, "stretching_constant_eV_per_Å2": 3.4}], "principal_stiffnesses_against_moving_that_atom_alone_eV_per_Å2": {"H": [1.3, 1.9, 4.5], "Te in the pure crystal": [7.5, 7.5, 7.5]}}, "PBEsol": {"mean_conductivity_at_300_K_without_free_carriers_W_per_m_K": {"pure": 21.6, "1e17 per cm³": 21.5, "1e18 per cm³": 20.7, "1e19 per cm³": 15.9, "1e20 per cm³": 7.28, "1e21 per cm³": 2.59}, "defects_per_cm3_that_lower_it_by": {"a tenth": 2.7e+18, "half": 3.7e+19}, "with_1e20_defects_per_cm3": {"fall_at_300_K_percent": 66, "added_thermal_resistivity_at_300_K_m_K_per_kW": 91, "conductivity_at_300_K_with_part_of_the_scattering_W_per_m_K": {"the change of mass alone": 16.7, "the change of the bonds alone": 6.77}, "other_conductivities_W_per_m_K": {"at 200 K": {"pure": 36.4, "with_defects": 9.41}, "at 400 K": {"pure": 14.7, "with_defects": 6.01}, "at 600 K": {"pure": 8.43, "with_defects": 4.44}, "with boundaries that limit free paths to 20 nm, at 300 K": {"pure": 2.9, "with_defects": 1.97}, "with boundaries that limit free paths to 100 nm, at 300 K": {"pure": 6.35, "with_defects": 3.25}, "with boundaries that limit free paths to 1000 nm, at 300 K": {"pure": 13.5, "with_defects": 5.19}}, "below_which_half_of_the_heat_is_carried_by_relaxation_times_at_300_K": {"frequency_THz": {"pure": 0.91}, "free_path_nm": {"pure": 560}}, "mean_scattering_rates_of_phonons_at_300_K_per_ns": {"0.5 THz": {"by_the_defects": 0.84, "by_their_mass_alone": 0.088, "by_their_bonds_alone": 0.85, "in_the_pure_crystal": 3.5}, "1 THz": {"by_the_defects": 30, "by_their_mass_alone": 1.5, "by_their_bonds_alone": 84, "in_the_pure_crystal": 6.1}, "1.5 THz": {"by_the_defects": 72, "by_their_mass_alone": 10, "by_their_bonds_alone": 69, "in_the_pure_crystal": 62}, "2 THz": {"by_the_defects": 79, "by_their_mass_alone": 36, "by_their_bonds_alone": 72, "in_the_pure_crystal": 83}}}, "lowest_resonance": {"frequency_THz": 2.3}, "the_guest's_neighbours": [{"to": "2 Zn", "distance_Å": 1.78, "stretching_constant_eV_per_Å2": 1.9}, {"to": "2 Zn", "distance_Å": 3.96, "stretching_constant_eV_per_Å2": -0.1}], "Te's_neighbours_in_the_pure_crystal": [{"to": "4 Zn", "distance_Å": 2.63, "stretching_constant_eV_per_Å2": 3.7}], "principal_stiffnesses_against_moving_that_atom_alone_eV_per_Å2": {"H": [1.1, 1.9, 4.9], "Te in the pure crystal": [7.6, 7.6, 7.6]}}}, "agreement": "At 300 K, 1e20 of these defects per cm³ lower the mean conductivity by 60% in r²SCAN, 59% in HSE06 and 66% in PBEsol. So the methods agree closely on the added resistivity, whose largest value is 1.13 times the smallest. Beside that of the Te that it replaces, the guest's mean stiffness is 65% lower in r²SCAN, 66% lower in HSE06 and 65% lower in PBEsol. In every method the change of the bonds alone scatters more than that of mass. The lowest resonance is at 2.5 THz in r²SCAN, 2.5 THz in HSE06 and 2.3 THz in PBEsol.", "structure": {"host": {"cell_in_Å": {"r²SCAN": {"a": 6.114}, "HSE06": {"a": 6.138}, "PBEsol": {"a": 6.071}}, "sites_in_r²SCAN": [["Zn", "4a", 0.0, 0.0, 0.0], ["Te", "4c", 0.25, 0.25, 0.25]], "starting_structure": "a measured one from the Crystallography Open Database"}, "the_guest's_place_in_r²SCAN_as_fractions_of_the_cell": [0.426, 0.25, 0.25], "nearby_atoms_in_r²SCAN_in_Å_from_the_guest_with_x_along_a_and_y_in_the_plane_of_a_and_b": [["H", 0.0, 0.0, 0.0], ["Zn", 0.55, 1.2, -1.2], ["Zn", 0.55, -1.2, 1.2], ["Te", 1.99, 3.03, 0.04], ["Te", 1.99, 0.05, 3.03], ["Te", 1.99, -3.03, -0.04], ["Te", 1.99, -0.05, -3.03], ["Zn", -2.98, -1.89, -1.89], ["Zn", -2.98, 1.89, 1.89], ["Te", -1.0, 2.85, -2.86], ["Te", -1.0, -2.86, 2.85], ["Zn", 3.58, 1.56, 1.56], ["Zn", 3.58, -1.57, -1.57], ["Te", -1.04, -3.09, -3.09], ["Te", -1.04, 3.09, 3.09]]}, "notes": {"on all the methods": ["These values are for this defect alone, spread at random, with no clusters or precipitates. The higher concentrations may be far more than the crystal can dissolve.", "A charged defect comes with free carriers or with other defects that balance its charge, and their own scattering is left out, as is any heat that carriers conduct. For a shallow dopant, the free carriers can scatter more than the dopant does.", "The charge's pull on the ions is included only within the supercell. In 16 tests in r²SCAN, carrying it on to 11 Å by Coulomb's law typically raised the added resistivity by about 10% (from −4 to +21%), so it's probably a little low here, unless other charges screen that pull. The rates at the lowest frequencies typically rose by half, and at most nearly threefold, while some others fell. In 56 more tests it moved the lowest resonance by over 10% in about a tenth, and at most by a factor of two.", "In r²SCAN the guest has moved 1.1 Å off the site of the Te that it replaces, so it isn't a plain substitution, and is more like an interstitial beside a vacancy.", "Spin–orbit coupling is left out.", "In r²SCAN, the added resistivity at 1e20 per cm³ changes by 1.2% without the finest mesh of wavevectors, by relaxation times, and by 0.19% if the second neighbours' own force constants come from the strain alone.", "The pure crystal's own force constants and scattering rates were calculated once beforehand, in 942 core-hours, which the runs below leave out.", "VASP prints its BRMIX warning once in a charged cell's first, rough run, since that starts from neutral atoms' density. That one is harmless."], "on HSE06": ["Left free, it lost some of the symmetry of r²SCAN's structure in the small supercell, but gained under 1 meV by that. The single k-point lacks that symmetry too and is the likely cause, so it was relaxed again with the symmetry held, and that is the structure used."]}, "run_times": ["r²SCAN relaxation in VASP, 4 runs (64 to 216 atoms): 1,582 to 9,223 s each on 32 vCPUs (AMD EPYC, Intel Xeon).", "r²SCAN relaxation in VASP (64 atoms): 348 s on 16 vCPUs (AMD EPYC).", "r²SCAN force constants in VASP, 4 runs (64 atoms): 1,942 to 5,144 s each on 16 vCPUs (AMD EPYC, Intel Xeon).", "the change in the force constants, and the supercell's stability, 8 runs: 1 to 3 s each on 4 vCPUs (AMD EPYC, Intel Xeon).", "r²SCAN force constants in VASP, 7 runs (216 atoms): 7,514 to 18,552 s each on 32 vCPUs (AMD EPYC, Intel Xeon).", "the T-matrix, and the Boltzmann equation in phono3py, 3 runs: 422 to 572 s each on 16 vCPUs (AMD EPYC).", "the scattering's phase shifts, for any resonances, 3 runs: 81 to 92 s each on 16 vCPUs (AMD EPYC, Intel Xeon).", "HSE06 relaxation in VASP, 4 runs (64 atoms): 538 to 1,859 s each on 32 vCPUs (AMD EPYC, Intel Xeon).", "HSE06 force constants in VASP, 7 runs (64 atoms): 1,794 to 3,093 s each on 32 vCPUs (AMD EPYC, Intel Xeon).", "PBEsol relaxation in VASP (64 atoms): 317 s on 16 vCPUs (Intel Xeon).", "PBEsol force constants in VASP, 2 runs (64 atoms): 683 to 1,801 s each on 16 vCPUs (AMD EPYC, Intel Xeon)."]}